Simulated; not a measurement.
{"formula": "Er4RhIn", "space_group": "F-43m", "property": "optical response and colour of a metal", "method": {"name": "r²SCAN", "program": "our DFT code", "known_error": "In our tests on 21 metals, its reflectance near 633 nm missed the measured one by 4 percentage points in the median, but by 19 to 28 in copper, TiN and AuAl₂, and in an earlier test by 38 in VN."}, "notes": ["The spectrum is that of independent particles, without local fields or spin–orbit coupling. The free electrons' damping isn't calculated, but taken as 0.1 eV. The transitions between bands are smeared by 0.1 eV, and their lifetimes, which would smooth peaks and dips, are left out.", "A reflectance is a flat surface's at normal incidence, and the colour is that of its mirror reflection in daylight. They and ε are means over polarisations. The film is free-standing and has that mean ε, and the sunlight is AM1.5G. The sphere is far smaller than the wavelength, and a value for a range is a mean over photon energy. The dip is the lowest clear local minimum from 390 to 750 nm, and its place is only rough.", "The 4f electrons of Er are held in the core, so every transition from or to them is missing.", "The lowest plasmon is taken as the first energy at which ε₁ rises through zero with an ε₂ under 2, or under 5 if that zero is sharp. The strongest peak of energy loss can lie far higher. Over 8 eV ε₁ often grazes zero, so the plasmon can be many eV wide, and another zero could have counted. Its energy hasn't been tested against measurement.", "The remaining notes are on the crystal's structure and ground state.", "Er is calculated as trivalent, with its 4f electrons held in the core, so their moment and levels are left out. Its PAW file is pslibrary's, regenerated with an added f projector that was set by agreement with VASP."], "values": {"unscreened_plasma_energy_of_free_electrons_eV": 1.15, "lowest_plasmon_eV": 12.93, "interband_onset_eV": null, "reflectance_percent": {"450 nm": 56, "550 nm": 48, "633 nm": 47, "650 nm": 49}, "permittivity_at_633_nm": {"ε1": 0.82, "ε2": 14}, "dip_in_reflectance": {"wavelength_nm": 600, "reflectance_percent": 45}, "interband_ε2": {"0.5 eV": 89, "0.75 eV": 45, "1 eV": 37, "1.25 eV": 33, "1.5 eV": 26, "2 eV": 14, "3 eV": 13, "5 eV": 7.9}, "colour_CIELAB": {"L*": 75, "a*": 0, "b*": -8, "C*": 8}, "sunlight_absorbed_by_an_opaque_piece_percent": 43, "daylight_through_a_10_nm_film_percent": 26, "absorption_of_a_small_sphere_in_water_um2_per_um3": {"400 to 700 nm": 15, "700 to 1350 nm": 5.4}, "mean_interband_ε2_from_800_to_2500_nm": 43}, "structure": {"cell": {"a": 13.449}, "sites": [["Er", "16e", 0.0992, 0.0992, 0.0992], ["Er", "24f", 0.3114, 0, 0], ["Er", "24g", 0.5606, 0.25, 0.25], ["Rh", "16e", 0.8922, 0.8922, 0.8922], ["In", "16e", 0.3331, 0.3331, 0.3331]], "relaxed_in": "r²SCAN", "starting_structure": "a calculated one from the Materials Project"}, "ground_state": {"method": "r²SCAN", "program": "our DFT code", "energy_above_hull_meV_per_atom": 0, "magnetic_order_without_4f_moments": "none"}, "notes_on_the_results": {"notes": ["The mean ε₁ first rises through zero at 0.82 eV, but with an ε₂ of 39 that is too damped to count as a plasmon. The lowest zero that is sharp, or has little loss, is the plasmon at 12.93 eV.", "Up to 8 eV, the mean ε₂ of the transitions between bands has a local peak of 20 at 2.5 eV. It is already over 1 at 0.3 eV, the lowest energy that is looked at, so no onset is given. A clear window, in which it stays under 1 just above the plasmon, is looked for only where the plasmon lies under 5 eV.", "Between 0.5 and 5 eV, a small sphere of it in water absorbs with its most prominent peak at 1.96 eV, where its cross-section for each volume is 14 μm² per μm³ and ε is 0.86 + 14i. By 5 eV that cross-section has risen further, to 68. The sphere's plasmon needs ε₁ near −3.5 and a small ε₂."]}, "run_times": {"this_property": ["Our DFT code, r²SCAN single point with independent-particle optics (24 atoms, 5×5×5 k-mesh, 415 bands, k·p interpolation between the k-points): 4.8 min on 4 vCPUs (AMD EPYC)."]}}